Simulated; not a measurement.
{"material": "P6₃mc Ru₇B₃(10-10) on I4/mmm TiAl₃(101)", "family": "joints between two conductors", "design": {"substrate": "TiAl3", "film": "Ru7B3", "fit": 1}, "method": "One abrupt interface between two stoichiometric slabs in vacuum, at 0 K, with the film strained to the substrate. Each crystal was relaxed beforehand in r²SCAN+rVV10 in VASP. The learned potential PET-MAD ranked its faces and endings, and with D3 chose the arrangement, and but for a ferromagnet set the film's thinning and inner displacements and each slab's far face, which DFT holds as they are. r²SCAN+rVV10 in our DFT code (PAW, 480 eV, dipole correction) relaxed up to 6 Å on each side of the interface, and the same atoms of each slab alone, for up to three pairs of endings. The values are those of the pair with the highest work of separation less what its two cuts cost in the potential.", "check_against_measurements": {"summary": "The works were compared with published values for 30 pairs. The 6 pairs of solid elements, whose values rest on estimated surface energies, were 0.27 J/m² off (root mean square), but the 24 of a metal on a carbide, nitride or boride, mostly measured as liquid drops and then raised by 28% (the median by which the solid metals' calculated surface energies exceed their liquids' measured surface tensions), were 1.3 J/m² too high on average, and their differences hardly beat predicting none (1.15 against 1.26 J/m²). The work functions of 41 faces, nearly all of elements, were 0.31 eV off, and 0.11 eV too low on average. Works between other compounds, and the distance, are unchecked. About a fifth of the library was added after this comparison: most of its magnets, ordered alloys and semimetals, every crystal of over 24 atoms, and those with Pr, Nd or a noble gas.", "properties": {"work of separation": {"bar": "missed, with an error in a change of 1.18 J/m², against a bar of 0.45 and 1.44 for predicting no change", "least_change_taken_as_resolved": "1.45 J/m²"}, "contact potential": {"bar": "missed, with an error in a change of 0.41 eV, against a bar of 0.30 and 0.82 for predicting no change", "least_change_taken_as_resolved": "0.45 eV"}}}, "known_limit": "Where a line on other endings gives only their values, their warnings weren't printed. Such an ending may have a field, charge in its bands, next to no gap or rearranged atoms, as about half of those in a test of junctions did.", "warnings": ["Nothing tests whether the two crystals would react, or whether this interface could be grown. Other faces, endings or oxygen contents can give very different values."], "substrate": {"formula": "TiAl3", "space_group": "I4/mmm", "lattice_lengths_A": [3.816, 3.816, 8.548], "face": "(101)", "cells_in_the_ending": 1, "outer_planes_before_relaxing": "Al, Ti at 0.9 Å, Al at 1.7 Å, Al at 2.6 Å", "bare_work_function_eV": 4.47}, "film": {"formula": "Ru7B3", "space_group": "P6_3mc", "lattice_lengths_A": [7.454, 7.454, 4.7], "face": "(10-10)", "cells_in_the_ending": 1, "outer_planes_before_relaxing": "Ru₃, B₂ at 0.7 Å, Ru at 1.0 Å, RuB at 1.7 Å", "bare_work_function_eV": 4.8}, "fit": "2 cells of Ru₇B₃(10-10) on 4 of TiAl₃(101), with [1-210] along [010], in 71.4 Å² and 144 atoms; the film is strained by +2.4% and −0.4% in the plane and −0.7% along its normal", "values": {"work_of_separation_J_per_m2": 4.88, "shortest_distance_across_A": 2.28, "contact_potential_eV": 0.33}, "standard_errors": {"work_of_separation_J_per_m2": 0.05, "shortest_distance_across_A": 0.02}, "definitions": {"work_of_separation_J_per_m2": "The energy to part the interface into two relaxed slabs, with the film still strained.", "shortest_distance_across_A": "The shortest distance between an atom of the substrate and one of the film.", "contact_potential_eV": "The film's work function less the substrate's, on the bare faces that join.", "standard_errors": "Rough allowances for tied endings, a field in a slab or charge in r²SCAN's bands. They aren't statistical, and leave out the method's own error."}, "search": ["the learned potential PET-MAD, with D3's dispersion, relaxed 96 placings of 6 pairs of endings, and has a work of separation of 4.97 J/m² for this one", "TiAl₃ ends, before relaxing and in one cell of its face, in Al, Ti at 0.9 Å, Al at 1.7 Å, Al at 2.6 Å", "Ru₇B₃ ends, before relaxing and in one cell of its face, in Ru₃, B₂ at 0.7 Å, Ru at 1.0 Å, RuB at 1.7 Å"], "other_endings": ["in the same DFT with Ru₇B₃ ending in Ru₂, B₂ at 0.4 Å, Ru at 0.8 Å, RuB at 1.5 Å, which ranks 0.14 J/m² behind: contact potential +0.33 eV and work of separation 4.98 J/m²", "in the same DFT with Ru₇B₃ ending in Ru, Ru₃ at 1.3 Å, B₂ at 1.8 Å, Ru at 2.1 Å, which ranks 0.22 J/m² behind: contact potential +0.31 eV and work of separation 4.90 J/m²", "another pair of endings ties with the first, in this ranking or in the potential's alone, so its values could have come first"], "bonding": "shortest distance across 2.28 Å (B–Al, the film's atom first); contacts within 1.17 times their covalent radii and 0.7 Å of both atoms' shortest: B–Al 5.6 per nm² at 2.28–2.31 Å, Ru–Ti 8.4 per nm² at 2.33–2.95 Å, Ru–Al 22.4 per nm² at 2.35–2.73 Å, B–Ti 5.6 per nm² at 2.57–2.78 Å", "structure": {"cell_A": [[-7.631, 0.0, 0.0], [0.0, -9.361, 0.0], [0.0, 0.0, 38.4]], "symbols": "Al Al Ti Al Al Al Ti Al Al Al Ti Al Al Al Ti Al Al Al Ti Al Al Al Ti Al Al Al Ti Al Al Al Ti Al Al Al Ti Al Al Al Ti Al Al Al Ti Al Al Al Ti Al Al Al Ti Al Al Al Ti Al Al Al Ti Al Al Al Ti Al Ru Ru Ru B B Ru Ru B Ru Ru Ru Ru B Ru Ru B B Ru Ru Ru Ru Ru Ru B B Ru Ru B Ru Ru Ru Ru B Ru Ru B B Ru Ru Ru Ru Ru Ru B B Ru Ru B Ru Ru Ru Ru B Ru Ru B B Ru Ru Ru Ru Ru Ru B B Ru Ru B Ru Ru Ru Ru B Ru Ru B B Ru Ru Ru", "substrate_atoms": 64, "positions_from_the_learned_potential_A": [[-3.82, -1.14, 6.55], [-1.91, -2.82, 7.29], [-3.82, -4.67, 8.13], [-3.82, -1.95, 9.06], [-1.91, -3.9, 9.9], [-1.91, -1.16, 10.76], [-3.82, -3.11, 11.62], [-3.82, -0.38, 12.5], [-1.91, -2.33, 13.37], [-3.83, -4.28, 14.24], [-3.83, -1.55, 15.09], [-1.9, -3.51, 15.93], [-1.91, -0.79, 16.83], [-3.87, -2.78, 17.61], [-5.59, -4.69, 18.88], [-2.33, -2.02, 19.49], [-1.91, -5.82, 6.55], [-0.0, -7.5, 7.29], [-1.91, -9.35, 8.13], [-1.91, -6.63, 9.06], [-0.0, -8.59, 9.9], [-0.0, -5.84, 10.76], [-1.91, -7.79, 11.62], [-1.91, -5.06, 12.5], [0.0, -7.01, 13.37], [-1.89, -8.96, 14.24], [-1.89, -6.23, 15.09], [-7.59, -8.18, 15.98], [-7.54, -5.44, 16.8], [-1.85, -7.46, 17.61], [-3.88, -0.02, 18.5], [-7.51, -6.46, 19.22], [-0.0, -1.14, 6.55], [-5.73, -2.82, 7.29], [-0.0, -4.67, 8.13], [-0.0, -1.95, 9.06], [-5.73, -3.9, 9.9], [-5.73, -1.16, 10.76], [-0.0, -3.11, 11.62], [-0.0, -0.38, 12.5], [-5.72, -2.33, 13.37], [-7.63, -4.29, 14.21], [-0.02, -1.56, 15.09], [-5.76, -3.5, 15.98], [-5.81, -0.76, 16.79], [-0.1, -2.74, 17.76], [-1.84, -4.7, 18.5], [-5.83, -1.78, 19.22], [-5.73, -5.82, 6.55], [-3.82, -7.5, 7.29], [-5.73, -9.35, 8.13], [-5.73, -6.63, 9.06], [-3.82, -8.59, 9.9], [-3.82, -5.84, 10.76], [-5.72, -7.79, 11.62], [-5.72, -5.06, 12.5], [-3.82, -7.01, 13.37], [-5.73, -8.97, 14.21], [-5.7, -6.24, 15.09], [-3.82, -8.19, 15.93], [-3.8, -5.48, 16.83], [-5.62, -7.42, 17.76], [-0.12, -0.01, 18.88], [-3.38, -6.7, 19.49], [-2.86, -2.05, 31.85], [-5.2, -5.38, 31.65], [-0.51, -5.37, 31.65], [-4.61, -3.3, 31.58], [-1.1, -3.29, 31.58], [-6.67, -3.12, 31.01], [-2.86, -4.44, 30.7], [-6.68, -5.74, 30.27], [-1.43, -2.2, 29.71], [-4.29, -2.21, 29.7], [-5.21, -4.53, 29.17], [-0.5, -4.53, 29.17], [-2.85, -3.52, 28.74], [-6.67, -2.24, 28.43], [-2.86, -5.4, 27.8], [-0.69, -5.82, 27.51], [-5.02, -5.82, 27.51], [-1.46, -3.06, 27.07], [-4.26, -3.08, 27.08], [-6.67, -4.6, 26.85], [-6.68, -2.26, 25.73], [-1.45, -5.38, 25.51], [-4.25, -5.45, 25.53], [-0.71, -3.42, 25.05], [-5.04, -3.53, 25.09], [-2.86, -3.06, 24.74], [-6.71, -4.57, 24.14], [-2.79, -5.78, 23.89], [-5.24, -2.2, 23.45], [-0.43, -2.22, 23.31], [-1.44, -4.56, 22.77], [-4.27, -4.58, 22.99], [-6.72, -3.43, 22.26], [-2.83, -2.13, 22.0], [-6.8, -5.42, 21.48], [-4.65, -5.64, 21.09], [-1.24, -5.74, 20.97], [-5.12, -3.17, 20.97], [-0.25, -2.9, 20.45], [-2.9, -4.44, 20.59], [-2.86, -6.74, 31.85], [-5.2, -0.7, 31.65], [-0.51, -0.69, 31.65], [-4.61, -7.98, 31.58], [-1.1, -7.97, 31.58], [-6.67, -7.8, 31.01], [-2.86, -9.12, 30.7], [-6.68, -1.06, 30.27], [-1.43, -6.88, 29.71], [-4.29, -6.89, 29.7], [-5.21, -9.21, 29.17], [-0.5, -9.21, 29.17], [-2.85, -8.2, 28.74], [-6.67, -6.92, 28.43], [-2.86, -0.72, 27.8], [-0.69, -1.14, 27.51], [-5.02, -1.14, 27.51], [-1.46, -7.74, 27.07], [-4.26, -7.76, 27.08], [-6.67, -9.28, 26.85], [-6.68, -6.94, 25.73], [-1.47, -0.77, 25.53], [-4.28, -0.7, 25.51], [-0.68, -8.2, 25.09], [-5.01, -8.11, 25.05], [-2.86, -7.74, 24.74], [-6.65, -9.25, 24.14], [-2.93, -1.11, 23.89], [-5.3, -6.9, 23.32], [-0.48, -6.88, 23.45], [-1.45, -9.26, 22.99], [-4.29, -9.24, 22.77], [-6.63, -8.11, 22.26], [-2.89, -6.81, 22.0], [-6.55, -0.74, 21.48], [-4.48, -1.06, 20.97], [-1.07, -0.96, 21.09], [-5.47, -7.59, 20.45], [-0.6, -7.85, 20.97], [-2.83, -9.12, 20.59]], "relaxed_positions_A": [[-3.82, -1.14, 6.55], [-1.91, -2.82, 7.29], [-3.82, -4.67, 8.13], [-3.82, -1.95, 9.06], [-1.91, -3.9, 9.9], [-1.91, -1.16, 10.76], [-3.82, -3.11, 11.62], [-3.82, -0.38, 12.5], [-1.91, -2.33, 13.37], [-3.83, -4.28, 14.24], [-3.83, -1.53, 15.09], [-1.9, -3.49, 15.94], [-1.9, -0.76, 16.85], [-3.86, -2.74, 17.61], [-5.61, -4.69, 18.94], [-2.33, -2.0, 19.51], [-1.91, -5.82, 6.55], [-0.0, -7.5, 7.29], [-1.91, -9.35, 8.13], [-1.91, -6.63, 9.06], [-0.0, -8.59, 9.9], [-0.0, -5.84, 10.76], [-1.91, -7.79, 11.62], [-1.91, -5.06, 12.5], [0.0, -7.01, 13.37], [-1.89, -8.96, 14.24], [-1.9, -6.21, 15.09], [-7.59, -8.15, 15.99], [-7.55, -5.39, 16.83], [-1.86, -7.42, 17.61], [-3.85, 0.06, 18.53], [-7.56, -6.45, 19.25], [-0.0, -1.14, 6.55], [-5.73, -2.82, 7.29], [-0.0, -4.67, 8.13], [-0.0, -1.95, 9.06], [-5.73, -3.9, 9.9], [-5.73, -1.16, 10.76], [0.0, -3.11, 11.62], [0.0, -0.38, 12.5], [-5.72, -2.33, 13.37], [-7.62, -4.28, 14.22], [-0.01, -1.55, 15.1], [-5.77, -3.47, 15.99], [-5.8, -0.71, 16.83], [-0.09, -2.7, 17.78], [-1.87, -4.62, 18.53], [-5.79, -1.77, 19.25], [-5.73, -5.82, 6.55], [-3.82, -7.5, 7.29], [-5.73, -9.35, 8.13], [-5.73, -6.63, 9.06], [-3.82, -8.59, 9.9], [-3.82, -5.84, 10.76], [-5.72, -7.79, 11.62], [-5.72, -5.06, 12.5], [-3.82, -7.01, 13.37], [-5.73, -8.96, 14.22], [-5.71, -6.23, 15.1], [-3.82, -8.18, 15.94], [-3.82, -5.44, 16.85], [-5.63, -7.38, 17.78], [-0.11, -0.0, 18.94], [-3.39, -6.68, 19.51], [-2.86, -2.08, 31.91], [-5.2, -5.4, 31.71], [-0.52, -5.4, 31.72], [-4.61, -3.32, 31.64], [-1.1, -3.32, 31.65], [-6.67, -3.15, 31.07], [-2.86, -4.47, 30.76], [-6.68, -5.77, 30.33], [-1.43, -2.23, 29.77], [-4.29, -2.23, 29.77], [-5.21, -4.56, 29.23], [-0.5, -4.55, 29.23], [-2.85, -3.55, 28.81], [-6.67, -2.26, 28.49], [-2.86, -5.42, 27.86], [-0.69, -5.84, 27.57], [-5.02, -5.85, 27.57], [-1.46, -3.09, 27.14], [-4.26, -3.1, 27.14], [-6.67, -4.63, 26.92], [-6.68, -2.29, 25.79], [-1.46, -5.41, 25.57], [-4.24, -5.47, 25.59], [-0.72, -3.46, 25.11], [-5.03, -3.55, 25.15], [-2.87, -3.09, 24.81], [-6.7, -4.6, 24.21], [-2.81, -5.8, 23.92], [-5.25, -2.23, 23.52], [-0.43, -2.24, 23.4], [-1.41, -4.59, 22.83], [-4.32, -4.61, 23.03], [-6.74, -3.44, 22.32], [-2.82, -2.12, 22.03], [-6.79, -5.45, 21.53], [-4.63, -5.64, 21.11], [-1.25, -5.75, 21.0], [-5.14, -3.15, 21.03], [-0.25, -2.93, 20.49], [-2.89, -4.43, 20.61], [-2.86, -6.76, 31.91], [-5.2, -0.72, 31.71], [-0.52, -0.71, 31.72], [-4.61, -8.0, 31.64], [-1.1, -8.0, 31.65], [-6.67, -7.83, 31.07], [-2.86, -9.15, 30.76], [-6.68, -1.09, 30.33], [-1.43, -6.91, 29.77], [-4.29, -6.91, 29.77], [-5.21, -9.24, 29.23], [-0.5, -9.24, 29.23], [-2.85, -8.23, 28.81], [-6.67, -6.94, 28.49], [-2.86, -0.74, 27.86], [-0.69, -1.16, 27.57], [-5.02, -1.17, 27.57], [-1.46, -7.77, 27.14], [-4.26, -7.79, 27.14], [-6.67, -9.31, 26.92], [-6.68, -6.97, 25.79], [-1.49, -0.79, 25.59], [-4.26, -0.73, 25.57], [-0.69, -8.23, 25.15], [-5.0, -8.14, 25.11], [-2.85, -7.77, 24.81], [-6.65, -9.28, 24.21], [-2.92, -1.12, 23.92], [-5.3, -6.92, 23.4], [-0.48, -6.91, 23.52], [-1.4, -9.29, 23.03], [-4.31, -9.27, 22.83], [-6.61, -8.12, 22.32], [-2.9, -6.8, 22.03], [-6.57, -0.77, 21.53], [-4.47, -1.06, 21.0], [-1.09, -0.96, 21.11], [-5.48, -7.62, 20.49], [-0.58, -7.83, 21.03], [-2.84, -9.11, 20.61]], "largest_force_eV_per_A": 0.043}, "run_times": ["structure search with the learned potential PET-MAD and D3 (144 atoms): 482 s on 16 vCPUs (AMD EPYC).", "r²SCAN+rVV10 relaxation of a slab in our DFT code, 7 runs (64 to 144 atoms): 37 to 275 s each on 16 vCPUs (AMD EPYC, Intel Xeon).", "r²SCAN+rVV10 single point of a slab in our DFT code, 7 runs (64 to 144 atoms): 16 to 276 s each on 16 vCPUs (AMD EPYC, Intel Xeon)."]}